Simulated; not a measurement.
{"formula": "TaFeP2", "space_group": "Pnma", "property": "magnetic ground state among collinear orders", "method": {"name": "r²SCAN", "program": "dft", "known_error": "On metals of V to Ni other than oxides and halides in our tests, it told rightly whether a magnet has a net moment or is an antiferromagnet in 82 of 96, made strong magnets' net moments 14% too large on average, and gave moments to 13 of 22 that have no magnetic order. Its competing phases and elements may have used any of our builds. Put on one zero, their energies agreed within 0.13 meV per atom in nine of ten, but about one magnetic run in fifty ended in another state."}, "notes": ["The moments are spins alone, and a site's is that within a sphere whose radius is about 0.4 of its atom's shortest bond.", "The values with spin–orbit coupling rest on a further run, with no atom moved and the spins started along c. All the others leave it out.", "Moments that are too large can reverse the polarisation's sign, as they do in iron.", "r²SCAN puts the magnetic metals Cr, Fe and Co too low in energy beside many of their compounds, so one that has been made can seem unstable, most of all where that element is among its competing phases.", "In our tests r²SCAN made most magnetic metals' net moments too large, a few by over half. A weak moment can be several times too large, and even a large one may not be real."], "caution": "Some of these results are doubtful; see the notes after them.", "structure": {"cell": {"a": 5.493, "b": 3.29, "c": 12.27}, "sites": [["Ta", "4c", 0.0093, 0.25, 0.1701], ["Fe", "4c", 0.0134, 0.25, 0.4174], ["P", "4c", 0.1471, 0.25, 0.692], ["P", "4c", 0.1954, 0.25, 0.963]], "relaxed_in": "r²SCAN", "starting_structure": "a guess, made by putting other elements into another crystal's structure, and relaxing or resizing it with learned potentials"}, "values": {"magnetic_order": "ferromagnetic", "kind_of_order_is_decided_in_this_method": true, "net_moment_μB_per_formula_unit": 1.88, "magnetisation_T": 0.4, "site_moments_μB": {"Fe": 2.0}, "spin_polarisation_at_fermi_level_percent": -38, "with_spin_orbit": {"sizes_of_spin_moments_μB": {"Fe": 2.0}, "net_spin_moment_μB_per_formula_unit": 1.89}, "without_it_on_the_same_k_points": {"sizes_of_spin_moments_μB": {"Fe": 2.0}, "net_spin_moment_μB_per_formula_unit": 1.89}, "list_of_orders": [{"order": "parallel spins", "energy_meV_per_magnetic_atom": 0}, {"order": "spins opposed in none of the Fe–Fe pairs at 2.62 Å and half at 4.94 Å", "energy_meV_per_magnetic_atom": 13.6}, {"order": "spins opposed in none of the Fe–Fe pairs at 2.62 Å and all at 4.94 Å", "energy_meV_per_magnetic_atom": 58}, {"order": "spins opposed in all of the Fe–Fe pairs at 2.62 Å and half at 4.94 Å", "energy_meV_per_magnetic_atom": 112}]}, "ground_state": {"method": "r²SCAN", "program": "dft", "energy_above_hull_meV_per_atom": 93}, "notes_on_the_results": {"notes": ["By their coarse meshes of k-points, the list's energies can be several meV off.", "The polarisation is averaged over about 0.1 eV, and is negative since it favours the minority spin.", "This is the lowest state found from 16 collinear starts. The list's distances and energies, per Fe, are from rougher runs with fewer k-points, on the structure relaxed from parallel spins. With the two compared states relaxed and with the full k-points, the best other state lies 11.8 meV per Fe higher. The list leaves out further states, from +125 up."]}}